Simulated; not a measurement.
{"formula": "Bi2MnGeS6", "space_group": "R3", "property": "band gap", "method": {"name": "HSE06, without phonons or spin–orbit coupling, but for the values that name the coupling", "program": "dft", "known_error": "In our tests on 44 magnetic insulators of 3d metals, HSE06 missed the measured gap, mostly an edge of absorption, by 0.7 eV on average, and was usually too wide."}, "notes": ["Whether the gap is direct is judged in the zone of the magnetic cell, which is twice as large as the crystal's primitive cell and folds its bands.", "HSE06 can hold up moments and open a false gap in a compound that is really a metal, as many with one d electron or a mixed valence are.", "That is with the moments along c, and is only an estimate, since a magnet's band edges may be other states in the two methods.", "The remaining notes are on the crystal's structure and ground state.", "r²SCAN can choose the wrong magnetic order, or give one to a crystal that really has none."], "caution": "The crystal's structure or ground state is in some doubt; see the notes after the results.", "values": {"band_gap_eV": 1.21, "gap_type": "indirect", "least_direct_gap_eV": 1.32, "band_gap_with_spin_orbit_eV": 1.19}, "structure": {"cell": {"a": 6.749, "c": 17.117}, "sites": [["Bi", "3a", 0, 0, 0], ["Bi", "3a", 0, 0, 0.5018], ["Mn", "3a", 0, 0, 0.7111], ["Ge", "3a", 0, 0, 0.2063], ["S", "9b", -0.0224, 0.5865, 0.4454], ["S", "9b", 0.0785, 0.337, 0.2782]], "relaxed_in": "r²SCAN", "starting_structure": "a calculated one from the Alexandria database"}, "ground_state": {"method": "r²SCAN", "program": "dft", "energy_above_hull_meV_per_atom": 123, "band_gap_eV": 0.59, "band_gap_with_spin_orbit_eV": 0.57, "magnetic_order": "antiferromagnetic"}, "notes_on_the_results": {"notes": ["The gap with spin–orbit coupling is HSE06's, less the 0.02 eV that the coupling takes from the gap in r²SCAN on this structure.", "The coupling changes the ground state's gap by at most a third, and on average narrows its direct gaps by under a third of the least one, so the bands are taken not to be inverted by it.", "The remaining notes are on the crystal's structure and ground state.", "In its magnetic order, a distortion strains the crystal by up to 0.5% and shifts atoms by up to 0.01 Å, which is averaged out in the structure that is given."]}, "run_times": {"this_property": ["HSE06 single point with band energies (20 atoms, 18 k-points, bands at 9 k-points, spin-polarised): 3.5 min on 16 vCPUs (AMD EPYC)."]}}